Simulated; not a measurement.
{"material": "amorphous Al₅₃Y₃₉Si₈ oxide", "family": "amorphous high-κ oxides", "design": {"base": "Al", "second": "Y", "second_percent": 39, "third": "Si", "third_percent": 8, "fourth": null, "fourth_percent": 0, "nitrogen": 0}, "nominal_atomic_percent": {"Al": 20.87, "O": 60.63, "Si": 3.15, "Y": 15.35}, "method": "One cell of this glass, which learned potentials quenched from the melt and DFT then relaxed. One cell's values scatter about the glass's. Springs kept the hot anions from pairing. So fast a quench leaves more disorder than a real glass has, and the composition may really crystallise or unmix. VASP then calculated the cells in r²SCAN+rVV10 at one k-point, without spin. A cell counts as relaxed if no force is over 0.15 eV/Å. A learned potential proposes how the ions follow a strain or a field, and directions in which it slides are pinned. That can leave one cell's modulus a fifth too high. The moduli are Voigt's averages, an upper bound. Neighbours are counted within 1.32 times the cation's usual distance to its three nearest anions, and their means are over the cations. The mean bond length averages each kind of bond's median. The formation energy is from the elements' crystals and molecules, whose runs had their own cutoff and k-meshes, with no correction. The electrons' responses are plain r²SCAN's. The spectrum is of independent electrons on a finer mesh, with the empty bands raised by HSE06's shift. Tauc's line is fitted where α is 30,000 to 200,000 per cm, and no gap is given where it ends well below the cells' lowest transitions. The index is at 633 nm, from ε∞ in a finite field, with that spectrum's dispersion.", "check_against_measurements": {"summary": "Against measurements on dense films and bulk glasses of oxides and oxynitrides, this method's mean error, and its root-mean-square error in a change, were: density 1% low and 5% (45 cases); Young's modulus 18% low and 21% (29 cases); index 1% high and 3% (34 cases); dielectric constant κ 3% low and 37% (76 cases); Tauc gap 13% low and 23% (31 cases, and 1 with no value). Over amorphous materials of all sorts, they were 1% high and 2% for 50 bond lengths, and 1% high and 13% for 53 coordination numbers. No formation energy or thermal conductivity was compared.", "properties": {"density": {"bar": "met", "least_change_taken_as_resolved": "12%"}, "Young's modulus": {"bar": "missed, with an error in a change of 21% (23% among films), against a bar of 11% and 64% for predicting no change", "least_change_taken_as_resolved": "26%"}, "refractive index": {"bar": "missed, with an error in a change of 4.1% among films, against a bar of 3.5% and 19% for predicting no change", "least_change_taken_as_resolved": "7%"}, "dielectric constant κ": {"bar": "missed, with an error in a change of 37% (45% among films), against a bar of 15% and 90% for predicting no change", "least_change_taken_as_resolved": "57%"}, "Tauc gap": {"bar": "missed, with an error in a change of 23%, against a bar of 9% and 39% for predicting no change", "least_change_taken_as_resolved": "26%"}, "mean bond length": {"bar": "missed, with an error in a change of 2.7% among films, against a bar of 2% and 22% for predicting no change", "least_change_taken_as_resolved": "4%"}, "mean coordination number": {"bar": "missed, with an error in a change of 13% (15% among films), against a bar of 10% and 69% for predicting no change", "least_change_taken_as_resolved": "17%"}}}, "atoms_in_the_cell": {"Al": 20, "O": 60, "Si": 3, "Y": 16}, "density_g_per_cm3": 3.863, "youngs_modulus_gpa": 96.016, "mean_coordination": 5.077, "mean_bond_length_angstrom": 2.034, "formation_energy_ev_per_atom": -3.46, "static_dielectric_constant": 10.808, "refractive_index": 1.772, "tauc_gap_ev": 5.809, "bulk_modulus_gpa": 97.879, "shear_modulus_gpa": 35.92, "electronic_dielectric_constant": 3.076, "hse06_gap_between_levels_at_gamma_ev": 5.203, "failures": [], "structure_from_the_learned_potential": {"cubic_cell_side_angstrom": 10.907, "positions_angstrom": {"Al": [[8.141, 6.424, 3.61], [8.84, 0.808, 1.791], [8.676, 5.167, 6.486], [10.031, 10.878, 4.384], [7.78, 8.48, 5.954], [2.176, 4.854, 2.935], [0.827, 4.273, 7.53], [6.297, 5.701, 7.904], [4.74, 8.237, 10.668], [6.147, 8.905, 8.16], [6.405, 10.851, 10.616], [2.046, 0.096, 3.34], [5.684, 2.942, 9.94], [0.015, 5.439, 4.817], [4.152, 5.42, 0.444], [0.894, 8.44, 3.902], [8.594, 7.028, 8.534], [3.779, 5.114, 8.441], [10.595, 6.705, 1.807], [10.191, 2.624, 5.916]], "O": [[6.884, 10.309, 8.964], [0.131, 10.362, 7.879], [5.25, 6.758, 0.557], [9.373, 1.158, 5.464], [0.378, 6.428, 0.241], [4.608, 6.262, 7.392], [9.156, 5.486, 4.664], [6.869, 5.32, 6.257], [8.016, 10.83, 0.534], [9.038, 1.42, 8.822], [4.719, 3.75, 0.464], [8.861, 10.521, 3.083], [6.807, 5.429, 3.141], [4.55, 8.551, 8.895], [3.161, 8.418, 0.476], [5.386, 1.334, 0.045], [0.586, 0.861, 3.897], [2.145, 0.354, 1.599], [5.776, 2.044, 8.309], [10.697, 5.344, 6.638], [3.027, 5.417, 9.985], [5.179, 3.164, 3.082], [10.06, 3.947, 0.687], [0.951, 7.047, 5.019], [10.697, 9.356, 4.898], [0.435, 5.439, 2.947], [3.381, 1.019, 3.99], [2.489, 4.698, 7.319], [4.311, 6.886, 4.411], [8.844, 3.356, 6.747], [2.78, 4.704, 4.555], [5.452, 9.367, 3.195], [7.252, 3.319, 10.608], [0.318, 10.318, 10.672], [5.748, 0.817, 6.084], [8.394, 2.335, 2.489], [4.623, 3.23, 6.082], [3.302, 9.045, 6.553], [1.907, 7.783, 8.237], [7.751, 8.012, 4.275], [0.783, 2.548, 6.907], [8.8, 7.193, 6.742], [8.599, 9.778, 6.857], [5.381, 4.495, 8.932], [8.276, 5.308, 8.44], [10.505, 1.212, 1.353], [1.935, 3.311, 2.096], [1.496, 1.841, 10.478], [5.897, 9.341, 0.438], [0.168, 3.583, 4.693], [9.827, 8.078, 9.131], [3.327, 1.363, 7.122], [2.463, 9.317, 3.776], [8.886, 7.004, 2.109], [0.262, 4.061, 9.096], [3.122, 5.781, 1.845], [6.868, 7.369, 8.668], [2.646, 10.152, 9.076], [0.553, 8.167, 2.242], [6.122, 8.905, 6.418]], "Si": [[0.921, 0.691, 0.565], [4.874, 1.893, 6.964], [3.079, 8.946, 8.15]], "Y": [[5.313, 4.834, 4.657], [2.524, 2.661, 5.344], [1.233, 8.288, 10.474], [3.924, 7.882, 2.532], [1.183, 4.395, 0.019], [6.856, 3.723, 1.808], [3.905, 2.062, 1.766], [1.524, 0.947, 8.425], [7.399, 9.02, 2.279], [2.967, 6.707, 6.023], [10.756, 8.486, 6.95], [9.092, 3.49, 9.549], [7.797, 1.033, 7.065], [4.645, 10.071, 5.073], [10.501, 3.084, 2.593], [9.337, 10.286, 9.346]]}}, "structure_relaxed_by_dft": {"cubic_cell_side_angstrom": 10.892, "positions_angstrom": {"Al": [[8.133, 6.423, 3.603], [8.825, 0.812, 1.779], [8.679, 5.17, 6.479], [10.01, 10.86, 4.374], [7.783, 8.466, 5.947], [2.178, 4.846, 2.933], [0.825, 4.251, 7.517], [6.291, 5.694, 7.89], [4.746, 8.215, 10.644], [6.143, 8.896, 8.144], [6.399, 10.839, 10.592], [2.048, 0.094, 3.355], [5.664, 2.941, 9.929], [0.024, 5.433, 4.812], [4.143, 5.415, 0.441], [0.879, 8.423, 3.893], [8.585, 7.016, 8.535], [3.774, 5.115, 8.429], [10.587, 6.682, 1.794], [10.172, 2.607, 5.894]], "O": [[6.873, 10.308, 8.939], [0.143, 10.337, 7.873], [5.263, 6.734, 0.534], [9.336, 1.152, 5.446], [0.398, 6.402, 0.235], [4.608, 6.251, 7.368], [9.152, 5.487, 4.654], [6.871, 5.316, 6.245], [8.013, 10.817, 0.516], [9.04, 1.416, 8.814], [4.681, 3.734, 0.448], [8.849, 10.505, 3.065], [6.797, 5.43, 3.144], [4.547, 8.551, 8.877], [3.164, 8.391, 0.456], [5.386, 1.332, 0.064], [0.593, 0.86, 3.922], [2.142, 0.336, 1.615], [5.743, 2.039, 8.316], [10.689, 5.341, 6.635], [3.016, 5.42, 9.971], [5.137, 3.191, 3.072], [10.038, 3.965, 0.691], [0.944, 7.037, 5.009], [10.664, 9.333, 4.886], [0.44, 5.436, 2.944], [3.391, 1.014, 3.983], [2.488, 4.675, 7.318], [4.295, 6.909, 4.411], [8.842, 3.359, 6.735], [2.763, 4.715, 4.561], [5.447, 9.361, 3.168], [7.235, 3.316, 10.599], [0.318, 10.314, 10.656], [5.74, 0.799, 6.091], [8.365, 2.335, 2.482], [4.628, 3.221, 6.064], [3.29, 9.045, 6.543], [1.912, 7.778, 8.232], [7.751, 8.01, 4.266], [0.774, 2.534, 6.877], [8.796, 7.179, 6.741], [8.594, 9.757, 6.87], [5.374, 4.496, 8.921], [8.267, 5.299, 8.429], [10.495, 1.221, 1.366], [1.925, 3.304, 2.101], [1.518, 1.846, 10.49], [5.91, 9.317, 0.417], [0.169, 3.583, 4.686], [9.822, 8.061, 9.136], [3.306, 1.369, 7.11], [2.449, 9.299, 3.781], [8.881, 6.996, 2.099], [0.272, 3.992, 9.081], [3.136, 5.775, 1.856], [6.859, 7.36, 8.654], [2.649, 10.168, 9.065], [0.565, 8.148, 2.226], [6.123, 8.883, 6.402]], "Si": [[0.925, 0.691, 0.58], [4.859, 1.885, 6.957], [3.076, 8.953, 8.144]], "Y": [[5.299, 4.85, 4.661], [2.521, 2.653, 5.326], [1.224, 8.267, 10.458], [3.893, 7.89, 2.527], [1.191, 4.365, 0.013], [6.821, 3.722, 1.808], [3.885, 2.044, 1.759], [1.497, 0.966, 8.422], [7.389, 9.005, 2.253], [2.954, 6.704, 6.021], [10.751, 8.471, 6.947], [9.073, 3.483, 9.544], [7.786, 1.024, 7.058], [4.649, 10.036, 5.064], [10.466, 3.101, 2.592], [9.321, 10.262, 9.336]]}}, "run_times": ["melt and quench on the learned potential PET-MAD-S 1.6 (with VASP's single points, to correct its pressure), 6 runs (99 to 102 atoms): 4,190 to 6,581 s each on 4 vCPUs (AMD EPYC).", "r²SCAN+rVV10 relaxation in VASP, 6 runs (99 to 102 atoms): 273 to 802 s each on 16 vCPUs (AMD EPYC, Intel Xeon).", "r²SCAN response to a field in VASP, 4 runs (99 atoms): 896 to 1,174 s each on 16 vCPUs (AMD EPYC, Intel Xeon).", "r²SCAN+rVV10 force constants in VASP, 4 runs (99 atoms): 344 to 936 s each on 16 vCPUs (AMD EPYC, Intel Xeon).", "r²SCAN+rVV10 elastic constants in VASP, 6 runs (99 to 102 atoms): 558 to 1,536 s each on 16 vCPUs (AMD EPYC).", "HSE06 levels in VASP, 4 runs (99 atoms): 127 to 253 s each on 16 vCPUs (AMD EPYC).", "r²SCAN optical spectrum in VASP, 4 runs (99 atoms): 416 to 869 s each on 16 vCPUs (AMD EPYC, Intel Xeon)."]}